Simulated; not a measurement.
{"formula": "TlMnP3O9", "space_group": "Pnma", "property": "dielectric response", "method": {"name": "r²SCAN+U (U = 1.7 eV on Mn) finite displacements for the vibrations and the Born charges, by forces and Berry phases, and HSE06 perturbation theory for the electronic permittivity, at 0 K, in its magnetic order", "program": "dft", "known_error": "In our tests of this method on magnetic insulators in which HSE06 gave a value, most of them with a U, the electronic permittivity was typically 5% from the measured one (12 crystals, whose mean errors reached 10%), and the static one typically 7% (15, many measured at room temperature, whose mean errors reached 21%)."}, "notes": ["Perturbation theory here doesn't take r²SCAN with spin, so the electronic permittivity is HSE06's, on the same structure.", "The indices and the reflectance, at normal incidence, hold well below the gap and above the vibrations, and the polarisability is by Clausius and Mossotti's relation. A single permittivity is a mean over directions, and the single index and the reflectance follow from the mean electronic permittivity. The principal indices are listed lowest first, and the birefringence is their spread.", "Tensors have x along a and y in the plane of a and b, and a Born tensor is that of the atom at its site's listed position, with a row for each direction of the field. An element's sites are numbered in the structure's order.", "The listed frequencies are harmonic, at Γ and transverse, with each degenerate set given once, and a negative one is imaginary. Stability away from Γ wasn't calculated.", "The values leave out spin–orbit coupling.", "The remaining notes are on the crystal's structure and ground state.", "In our tests on oxides of divalent Mn or Ni, the gap in r²SCAN with a U was mostly too narrow, by up to 1.8 eV.", "With spin–orbit coupling a gap in r²SCAN+U is usually too narrow, so it needn't be nearer the real one than the gap without.", "r²SCAN+U can choose the wrong magnetic order, or give one to a crystal that really has none."], "caution": "Some of these results are doubtful; see the notes after them.", "values": {"static_permittivity": null, "electronic_permittivity": 2.57, "ionic_permittivity": null, "refractive_index": 1.6, "principal_refractive_indices": [1.591, 1.599, 1.619], "birefringence": 0.028, "reflectance_below_the_gap": 0.054, "electronic_polarisability_Å3_per_formula_unit": 17.5, "static_permittivity_tensor": null, "electronic_permittivity_tensor": [[2.53, 0, 0], [0, 2.56, 0], [0, 0, 2.62]], "born_charges_e": [{"site": "Tl", "mean": 1.67, "tensor": [[1.46, 0, 0.13], [0, 1.66, 0], [0.14, 0, 1.9]]}, {"site": "Mn", "mean": 2.66, "tensor": [[2.66, 0, 0.08], [0, 2.66, 0], [-0.02, 0, 2.67]]}, {"site": "P1", "mean": 3.41, "tensor": [[3.34, 0, -0.45], [0, 3.01, 0], [0.06, 0, 3.86]]}, {"site": "P2", "mean": 3.44, "tensor": [[3.27, -0.18, 0.77], [-0.22, 3.69, 0.4], [0.43, 0.47, 3.37]]}, {"site": "O1", "mean": -1.52, "tensor": [[-1.68, 0, 0.85], [0, -0.87, 0], [0.8, 0, -2.01]]}, {"site": "O2", "mean": -1.77, "tensor": [[-1.04, 0, -0.2], [0, -3.19, 0], [-0.13, 0, -1.09]]}, {"site": "O3", "mean": -1.62, "tensor": [[-2.21, 0, -0.07], [0, -1.05, 0], [-0.28, 0, -1.61]]}, {"site": "O4", "mean": -1.66, "tensor": [[-1.91, 0.47, 0.26], [0.59, -1.75, -0.01], [0.18, 0.06, -1.34]]}, {"site": "O5", "mean": -1.59, "tensor": [[-1.59, 0.39, -0.72], [0.44, -1.53, 0.36], [-0.71, 0.32, -1.65]]}, {"site": "O6", "mean": -1.6, "tensor": [[-1.03, 0.03, 0.13], [0.03, -1.52, -0.81], [0.21, -0.8, -2.25]]}], "infrared_active_frequencies_cm-1": [25, 48, 49, 56, 66, 72, 82, 109, 115, 124, 129, 133, 150, 152, 168, 178, 182, 201, 203, 214, 230, 262, 282, 328, 330, 330, 339, 346, 353, 354, 392, 399, 400, 444, 471, 473, 476, 490, 522, 531, 556, 561, 628, 633, 656, 657, 763, 767, 768, 856, 966, 979, 1008, 1092, 1094, 1115, 1150, 1155, 1238, 1260, 1271, 1303, 1317], "permittivity_that_each_adds": null, "other_optical_frequencies_cm-1": [-8, 20, 31, 38, 40, 42, 49, 50, 53, 60, 77, 82, 85, 86, 91, 97, 99, 103, 104, 104, 111, 123, 130, 139, 140, 151, 162, 168, 174, 177, 180, 194, 200, 204, 223, 228, 244, 250, 253, 272, 289, 299, 317, 317, 319, 326, 327, 341, 343, 347, 354, 391, 399, 403, 408, 410, 444, 451, 453, 461, 469, 475, 480, 481, 486, 514, 528, 534, 535, 562, 570, 630, 634, 657, 659, 765, 770, 778, 778, 780, 856, 856, 856, 960, 970, 970, 979, 980, 1083, 1086, 1087, 1090, 1094, 1168, 1172, 1239, 1250, 1250, 1252, 1265, 1299, 1356], "highest_polar_longitudinal_frequency_cm-1": 1349}, "structure": {"cell": {"a": 9.478, "b": 7.361, "c": 12.226}, "sites": [["Tl", "4c", 0.0896, 0.25, 0.0777], ["Mn", "4c", 0.4861, 0.25, 0.7176], ["P", "4c", 0.205, 0.25, 0.5447], ["P", "8d", 0.2466, 0.0472, 0.3493], ["O", "4c", 0.1031, 0.25, 0.6353], ["O", "4c", 0.2896, 0.25, 0.3117], ["O", "4c", 0.3607, 0.25, 0.5657], ["O", "8d", 0.118, 0.051, 0.8698], ["O", "8d", 0.143, 0.5265, 0.2703], ["O", "8d", 0.169, 0.0819, 0.4643]], "relaxed_in": "r²SCAN+U (U = 1.7 eV on Mn)", "starting_structure": "a calculated one from the Materials Project"}, "ground_state": {"method": "r²SCAN+U", "program": "dft", "energy_above_hull_meV_per_atom": 0, "magnetic_order": "antiferromagnetic", "kind_of_order_is_decided_in_this_method": false}, "notes_on_the_results": {"notes": ["The static permittivity is too unsure to count as a result. It rests on a polar vibration so soft, at 25 cm⁻¹, that a small error in the forces would change it by more than a fifth. As calculated, the static permittivity would be 5.66 along a, 16.3 along b and 7.98 along c, with a mean of 10.0.", "The lowest optical vibration's kinetic energy is 44% O, 40% Tl and 16% P, and the highest one's 56% O and 44% P.", "By site, the lowest vibration's kinetic energy is 40% Tl and 14% O5.", "The lowest vibration at Γ, at 8i cm⁻¹, is too near zero to tell whether the crystal would distort.", "The structure's symmetry forbids piezoelectricity.", "For comparison, the crystal was relaxed again and calculated wholly in PBEsol, with a U of 3.9 eV on Mn. Its volume there is 0.4% larger. Its gap on the k-mesh is then 4.42 eV. That gives a mean electronic permittivity of 2.77 and no firm static one, with the lowest vibration at 7i cm⁻¹. That relaxation, and any run in PBEsol with phonons or Berry phases, count in this record's times, but not in its values.", "The remaining notes are on the crystal's structure and ground state.", "The magnetic order is undecided, since the lowest states are too close to rank with confidence.", "The ground state's band edges weren't searched for again with spin–orbit coupling, so its gap with that may be too wide."]}, "run_times": {"this_property": ["r²SCAN+U finite-difference Γ-point phonons with their ground state (56 atoms, 12 k-points, spin-polarised): 45 min on 16 vCPUs (Intel Xeon).", "r²SCAN+U single point with Berry-phase polarisation, 49 runs (56 atoms, 18 k-points, spin-polarised): 17 s to 1.8 min each on 16 vCPUs, summing to 46 min.", "HSE06 single point (56 atoms, 4 k-points, spin-polarised): 97 s on 16 vCPUs (Intel Xeon).", "HSE06 DFPT permittivity and Born charges with their ground state (56 atoms, 4 k-points, further k-points of its own for the field's response, spin-polarised): 18 min on 32 vCPUs (Intel Xeon).", "PBEsol+U single point (56 atoms, 12 k-points, spin-polarised): 16 s on 16 vCPUs (Intel Xeon).", "PBEsol+U relaxation, 2 runs (56 atoms, spin-polarised): 56 s (12 k-points, 9 steps) and 77 s (54 k-points, 2 steps) on 16 vCPUs (Intel Xeon).", "PBEsol+U single point with band energies, 3 runs (56 atoms, 54 k-points, spin-polarised): from 28 s (bands at 9 k-points) to 3.3 min (bands at 61 k-points) on 16 vCPUs, summing to 6.1 min.", "PBEsol+U DFPT Γ-point phonons, permittivity and Born charges with their ground state (56 atoms, 12 k-points, further k-points of its own for the field's response, spin-polarised): 13 min on 16 vCPUs (Intel Xeon).", "Together these used 40 vCPU-hours."]}}